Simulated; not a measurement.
{"formula": "Na2TlMnCl6", "space_group": "R3", "property": "Bader charges", "method": {"name": "r²SCAN+U+rVV10 (U = 1.7 eV on Mn), with Bader's analysis of the density", "program": "our DFT code", "known_error": "In our tests on over 100 crystals, our DFT code's and VASP's mean charges of an element differed by 0.01 e in the median, and by about 0.3 e at most, in perchlorates, where our DFT code's match a calculation with all the electrons."}, "notes": ["Sites are numbered by element in the order of the structure's list, and are given only where an element's atoms differ by 0.05 e or more.", "A Bader charge is not an oxidation state: in a salt it's usually smaller, and in an alloy it also counts how the atoms share the space.", "Our own script averages the atoms' charges, and gives any maximum of the density on a bond between two like atoms of a non-metal or metalloid to those atoms.", "The values leave out spin–orbit coupling.", "The remaining notes are on the crystal's structure and ground state.", "In our tests on five chlorides and bromides, the gap in r²SCAN with a U was up to 1.5 eV too narrow.", "r²SCAN+U+rVV10 can choose the wrong magnetic order, or give one to a crystal that really has none."], "caution": "The crystal's structure or ground state is in some doubt; see the notes after the results.", "values": {"mean_charges_e": {"Na": 0.89, "Tl": 1.05, "Mn": 1.46, "Cl": -0.71}, "charges_of_unlike_sites_e": {"Tl1": 0.73, "Tl2": 1.36, "Cl1": -0.76, "Cl2": -0.77, "Cl3": -0.63, "Cl4": -0.68}, "mean_basin_volumes_Å3": {"Na": 9.4, "Tl": 24.6, "Mn": 11.7, "Cl": 32.3}}, "structure": {"cell": {"a": 6.809, "c": 37.653}, "sites": [["Na", "3a", 0, 0, 0], ["Na", "3a", 0, 0, 0.2431], ["Na", "3a", 0, 0, 0.493], ["Na", "3a", 0, 0, 0.7414], ["Tl", "3a", 0, 0, 0.1472], ["Tl", "3a", 0, 0, 0.645], ["Mn", "3a", 0, 0, 0.3975], ["Mn", "3a", 0, 0, 0.897], ["Cl", "9b", 0.0034, 0.292, 0.4359], ["Cl", "9b", 0.016, 0.6722, 0.5369], ["Cl", "9b", 0.041, 0.358, 0.6135], ["Cl", "9b", 0.0474, 0.7098, 0.3567]], "relaxed_in": "r²SCAN+U+rVV10 (U = 1.7 eV on Mn)", "starting_structure": "a calculated one from the Alexandria database"}, "ground_state": {"method": "r²SCAN+U+rVV10", "program": "our DFT code", "energy_above_hull_meV_per_atom": 60, "magnetic_order": "antiferromagnetic"}, "notes_on_the_results": {"notes": ["The remaining notes are on the crystal's structure and ground state.", "The crystal's relaxation began in space group P1 with 10 atoms in the primitive cell, and ended within 0.03 Å of the higher symmetry of space group R3.", "Against the structure on which the magnetic orders were first compared, the lowest one's relaxation strains the crystal by up to 2.3% and shifts atoms by up to 0.33 Å."]}, "run_times": {"this_property": ["Our DFT code, r²SCAN+U+rVV10 single point with Bader charges (40 atoms, 48 k-points, spin-polarised): 5.6 min on 16 vCPUs (Intel Xeon)."]}}